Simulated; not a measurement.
{"material": "amorphous La₆₆Si₂₂Hf₁₂ oxide", "family": "amorphous high-κ oxides", "design": {"base": "La", "second": "Si", "second_percent": 22, "third": "Hf", "third_percent": 12, "fourth": null, "fourth_percent": 0, "nitrogen": 0}, "nominal_atomic_percent": {"Hf": 4.49, "La": 24.72, "O": 62.55, "Si": 8.24}, "method": "One cell of this glass, which learned potentials quenched from the melt and DFT then relaxed. One cell's values scatter about the glass's. Springs kept the hot anions from pairing. So fast a quench leaves more disorder than a real glass has, and the composition may really crystallise or unmix. VASP then calculated the cells in r²SCAN+rVV10 at one k-point, without spin. A cell counts as relaxed if no force is over 0.15 eV/Å. A learned potential proposes how the ions follow a strain or a field, and directions in which it slides are pinned. That can leave one cell's modulus a fifth too high. The moduli are Voigt's averages, an upper bound. Neighbours are counted within 1.32 times the cation's usual distance to its three nearest anions, and their means are over the cations. The mean bond length averages each kind of bond's median. The formation energy is from the elements' crystals and molecules, whose runs had their own cutoff and k-meshes, with no correction. The electrons' responses are plain r²SCAN's. The spectrum is of independent electrons on a finer mesh, with the empty bands raised by HSE06's shift. Tauc's line is fitted where α is 30,000 to 200,000 per cm, and no gap is given where it ends well below the cells' lowest transitions. The index is at 633 nm, from ε∞ in a finite field, with that spectrum's dispersion.", "check_against_measurements": {"summary": "Against measurements on dense films and bulk glasses of oxides and oxynitrides, this method's mean error, and its root-mean-square error in a change, were: density 1% low and 5% (45 cases); Young's modulus 18% low and 21% (29 cases); index 1% high and 3% (34 cases); dielectric constant κ 3% low and 37% (76 cases); Tauc gap 13% low and 23% (31 cases, and 1 with no value). Over amorphous materials of all sorts, they were 1% high and 2% for 50 bond lengths, and 1% high and 13% for 53 coordination numbers. No formation energy or thermal conductivity was compared.", "properties": {"density": {"bar": "met", "least_change_taken_as_resolved": "12%"}, "Young's modulus": {"bar": "missed, with an error in a change of 21% (23% among films), against a bar of 11% and 64% for predicting no change", "least_change_taken_as_resolved": "26%"}, "refractive index": {"bar": "missed, with an error in a change of 4.1% among films, against a bar of 3.5% and 19% for predicting no change", "least_change_taken_as_resolved": "7%"}, "dielectric constant κ": {"bar": "missed, with an error in a change of 37% (45% among films), against a bar of 15% and 90% for predicting no change", "least_change_taken_as_resolved": "57%"}, "Tauc gap": {"bar": "missed, with an error in a change of 23%, against a bar of 9% and 39% for predicting no change", "least_change_taken_as_resolved": "26%"}, "mean bond length": {"bar": "missed, with an error in a change of 2.7% among films, against a bar of 2% and 22% for predicting no change", "least_change_taken_as_resolved": "4%"}, "mean coordination number": {"bar": "missed, with an error in a change of 13% (15% among films), against a bar of 10% and 69% for predicting no change", "least_change_taken_as_resolved": "17%"}}}, "known_limit": "In the comparison with measurements, five of nine films with much La or Zr had a calculated κ of 1.6 to 1.8 times the measured one, though two of LaLuO₃ had a third too little. So a rise in κ that comes from adding either may not be real.", "atoms_in_the_cell": {"Hf": 4, "La": 24, "O": 60, "Si": 8}, "density_g_per_cm3": 5.871, "youngs_modulus_gpa": 86.323, "mean_coordination": 6.056, "mean_bond_length_angstrom": 2.312, "formation_energy_ev_per_atom": -3.601, "static_dielectric_constant": 16.731, "refractive_index": 1.954, "tauc_gap_ev": 5.404, "bulk_modulus_gpa": 78.963, "shear_modulus_gpa": 32.753, "electronic_dielectric_constant": 3.717, "hse06_gap_between_levels_at_gamma_ev": 5.009, "failures": [], "structure_from_the_learned_potential": {"cubic_cell_side_angstrom": 11.411, "positions_angstrom": {"Hf": [[9.48, 7.257, 9.615], [2.987, 5.454, 6.105], [0.991, 6.978, 3.736], [5.143, 0.265, 2.635]], "La": [[6.207, 6.38, 0.098], [9.143, 8.619, 5.403], [4.638, 10.77, 5.875], [8.722, 4.925, 4.215], [10.287, 3.298, 10.019], [4.254, 11.252, 9.941], [11.355, 10.841, 10.836], [2.074, 2.229, 0.323], [5.933, 6.765, 7.068], [5.693, 2.95, 5.946], [7.104, 9.827, 0.469], [1.264, 6.25, 11.035], [7.321, 0.842, 8.673], [4.389, 3.855, 9.491], [4.378, 6.567, 3.515], [9.046, 1.188, 1.937], [1.037, 10.613, 4.268], [11.092, 5.005, 6.929], [1.894, 8.547, 7.275], [10.166, 1.655, 6.3], [2.711, 9.473, 1.508], [2.068, 1.529, 7.35], [10.256, 8.514, 1.679], [2.406, 2.891, 4.122]], "O": [[7.322, 10.288, 5.912], [2.705, 4.354, 11.021], [5.165, 6.847, 9.407], [9.665, 11.393, 8.547], [1.202, 6.665, 6.004], [0.942, 3.276, 2.288], [6.133, 0.775, 4.498], [4.763, 10.666, 0.926], [3.95, 7.318, 6.093], [6.021, 7.807, 2.025], [2.213, 11.2, 11.231], [7.257, 4.9, 6.394], [4.436, 4.941, 7.442], [7.036, 0.221, 1.886], [5.34, 4.935, 1.972], [1.852, 3.85, 6.389], [2.403, 10.545, 6.3], [9.34, 10.529, 0.677], [5.62, 1.885, 10.62], [6.531, 7.478, 4.626], [0.481, 10.222, 1.87], [8.912, 0.388, 4.252], [9.647, 3.451, 2.34], [3.191, 11.317, 3.241], [3.536, 7.794, 11.212], [4.627, 2.357, 2.562], [2.52, 8.321, 3.716], [6.731, 3.583, 3.84], [5.57, 9.772, 3.597], [9.585, 6.457, 5.76], [0.818, 1.335, 5.103], [4.4, 4.64, 4.87], [10.936, 5.564, 3.027], [9.136, 3.636, 7.945], [0.091, 2.538, 8.118], [11.034, 8.505, 4.008], [6.937, 2.853, 1.425], [8.262, 2.142, 10.749], [8.209, 7.527, 11.167], [6.6, 3.337, 8.287], [2.316, 5.465, 3.965], [3.804, 9.071, 8.767], [2.499, 6.853, 8.955], [3.706, 1.74, 5.692], [6.529, 4.296, 10.776], [7.761, 1.447, 6.324], [0.456, 9.945, 8.634], [7.885, 5.886, 8.708], [10.152, 3.671, 5.322], [8.187, 8.851, 3.091], [11.295, 1.679, 11.324], [10.875, 8.105, 10.768], [9.55, 8.69, 8.136], [11.09, 4.687, 0.477], [5.147, 0.527, 7.757], [1.072, 7.367, 1.699], [10.68, 10.275, 6.327], [6.535, 10.506, 9.88], [10.757, 5.758, 9.277], [3.017, 1.952, 9.47]], "Si": [[6.838, 2.766, 11.213], [7.749, 4.439, 7.904], [3.766, 7.673, 9.603], [6.622, 8.55, 3.38], [10.415, 10.106, 7.926], [11.041, 4.229, 2.045], [5.847, 3.48, 2.494], [7.569, 0.298, 5.158]]}}, "structure_relaxed_by_dft": {"cubic_cell_side_angstrom": 11.396, "positions_angstrom": {"Hf": [[9.478, 7.243, 9.608], [2.978, 5.452, 6.107], [0.985, 6.979, 3.735], [5.138, 0.268, 2.614]], "La": [[6.211, 6.372, 0.096], [9.132, 8.621, 5.392], [4.635, 10.738, 5.839], [8.69, 4.912, 4.229], [10.306, 3.276, 9.997], [4.258, 11.23, 9.925], [11.349, 10.829, 10.823], [2.086, 2.227, 0.356], [5.936, 6.764, 7.065], [5.677, 2.941, 5.946], [7.102, 9.819, 0.467], [1.257, 6.246, 11.014], [7.312, 0.841, 8.654], [4.367, 3.846, 9.474], [4.366, 6.559, 3.524], [9.047, 1.203, 1.909], [1.03, 10.606, 4.261], [11.065, 5.021, 6.918], [1.892, 8.542, 7.273], [10.154, 1.652, 6.294], [2.712, 9.454, 1.508], [2.081, 1.505, 7.345], [10.254, 8.495, 1.665], [2.396, 2.89, 4.119]], "O": [[7.314, 10.272, 5.875], [2.679, 4.341, 11.012], [5.161, 6.83, 9.4], [9.631, 11.382, 8.526], [1.195, 6.678, 6.002], [0.925, 3.304, 2.302], [6.124, 0.784, 4.471], [4.762, 10.636, 0.913], [3.956, 7.314, 6.085], [6.01, 7.788, 2.016], [2.212, 11.182, 11.227], [7.253, 4.888, 6.398], [4.434, 4.916, 7.427], [7.027, 0.233, 1.88], [5.347, 4.948, 1.982], [1.851, 3.841, 6.396], [2.401, 10.524, 6.289], [9.331, 10.52, 0.655], [5.61, 1.852, 10.614], [6.545, 7.459, 4.625], [0.469, 10.223, 1.869], [8.914, 0.407, 4.229], [9.61, 3.467, 2.343], [3.191, 11.307, 3.234], [3.515, 7.784, 11.197], [4.601, 2.363, 2.535], [2.528, 8.303, 3.713], [6.709, 3.572, 3.848], [5.569, 9.757, 3.583], [9.561, 6.455, 5.76], [0.802, 1.336, 5.093], [4.374, 4.621, 4.86], [10.89, 5.602, 3.01], [9.128, 3.608, 7.941], [0.102, 2.492, 8.119], [11.023, 8.502, 4.012], [6.929, 2.85, 1.429], [8.254, 2.156, 10.723], [8.233, 7.504, 11.19], [6.588, 3.318, 8.29], [2.288, 5.456, 3.989], [3.8, 9.064, 8.756], [2.497, 6.828, 8.929], [3.704, 1.722, 5.67], [6.481, 4.283, 10.767], [7.751, 1.448, 6.311], [0.468, 9.962, 8.615], [7.897, 5.871, 8.72], [10.136, 3.677, 5.321], [8.188, 8.828, 3.072], [11.277, 1.671, 11.368], [10.888, 8.104, 10.739], [9.557, 8.668, 8.118], [11.057, 4.698, 0.469], [5.137, 0.531, 7.731], [1.09, 7.363, 1.696], [10.665, 10.275, 6.308], [6.537, 10.465, 9.845], [10.757, 5.748, 9.269], [3.006, 1.941, 9.469]], "Si": [[6.819, 2.757, 11.2], [7.742, 4.422, 7.911], [3.761, 7.657, 9.588], [6.621, 8.528, 3.371], [10.401, 10.099, 7.911], [11.005, 4.249, 2.043], [5.834, 3.479, 2.495], [7.563, 0.308, 5.13]]}}, "run_times": ["melt and quench on the learned potential PET-MAD-S 1.6 (with VASP's single points, to correct its pressure), 6 runs (96 to 99 atoms): 7,627 to 10,432 s each on 4 vCPUs (AMD EPYC).", "r²SCAN+rVV10 relaxation in VASP, 6 runs (96 to 99 atoms): 382 to 938 s each on 16 vCPUs (AMD EPYC, Intel Xeon).", "r²SCAN response to a field in VASP, 4 runs (96 to 99 atoms): 1,567 to 4,006 s each on 16 vCPUs (AMD EPYC, Intel Xeon).", "r²SCAN+rVV10 force constants in VASP, 4 runs (96 to 99 atoms): 718 to 2,783 s each on 16 vCPUs (AMD EPYC, Intel Xeon).", "r²SCAN+rVV10 elastic constants in VASP, 6 runs (96 to 99 atoms): 2,077 to 3,615 s each on 16 vCPUs (AMD EPYC, Intel Xeon).", "HSE06 levels in VASP, 4 runs (96 to 99 atoms): 435 to 586 s each on 16 vCPUs (AMD EPYC, Intel Xeon).", "r²SCAN optical spectrum in VASP, 4 runs (96 to 99 atoms): 935 to 1,255 s each on 16 vCPUs (AMD EPYC, Intel Xeon).", "r²SCAN response to a field in VASP (again, by damped steps, as the Born charges had missed their sum rule) (96 atoms): 4,084 s on 16 vCPUs (AMD EPYC)."]}